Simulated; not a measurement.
{"formula": "NbNiRhCu", "space_group": "I-4m2", "property": "plasma frequency and Fermi velocity", "method": {"name": "r²SCAN", "program": "The DFT code and BoltzTraP2 26.3.1", "known_error": "In our tests on 28 metals, its plasma frequencies missed the measured ones by 13% in the median and were mostly too high, most of all in the magnets Fe and FeSn, at 1.7 and 2.6 times the measured."}, "notes": ["BoltzTraP2 interpolated the bands from 330 irreducible k-points. The sums over the Fermi surface are at 300 K, without spin–orbit coupling. The plasma frequency is Drude's, unscreened. All electrons are taken to have one mean free path λ, which isn't calculated. Correlations that make electrons heavier are left out."], "structure": {"cell": {"a": 3.812, "c": 7.322}, "sites": [["Nb", "2a", 0, 0, 0], ["Ni", "2c", 0, 0.5, 0.25], ["Rh", "2d", 0, 0.5, 0.75], ["Cu", "2b", 0, 0, 0.5]], "relaxed_in": "r²SCAN", "starting_structure": "a calculated one from the Alexandria database"}, "values": {"plasma_frequency_eV": 4.67, "rms_fermi_velocity_1e5_m_per_s": 4.85, "resistivity_times_mean_free_path_1e-16_ohm_m2": 11.2, "lowest_plasma_frequency_eV": 4.27, "highest_plasma_frequency_eV": 5.38, "resistivity_times_mean_free_path_along_best_axis_1e-16_ohm_m2": 8.58, "resistivity_times_mean_free_path_along_worst_axis_1e-16_ohm_m2": 13.3}, "ground_state": {"method": "r²SCAN", "program": "dft", "energy_above_hull_meV_per_atom": 0, "magnetic_order": "none"}, "notes_on_the_results": {"notes": ["The plasma frequency is 4.27 eV in the ab plane and 5.38 along c, with a root mean square of 4.67. On their own k-mesh, these sums have 0.47 states per eV and atom at the Fermi level.", "The resistivity times λ is 13.3 × 10⁻¹⁶ Ω m² in the ab plane and 8.58 along c, with a harmonic mean of 11.2."]}, "run_times": {"this_property": ["r²SCAN single point with band energies, 3 runs (4 atoms, 800 k-points): from 13 s (bands at 320 k-points) to 19 s (bands at 330 k-points) on 4 vCPUs (AMD EPYC), summing to 46 s.", "BoltzTraP2, band interpolation and Boltzmann transport, 2 runs (4 atoms, 3 bands): 5 s (330 irreducible k-points) and 6 s (163 irreducible k-points) on 4 vCPUs (AMD EPYC).", "Together these used 3.8 vCPU-minutes."]}}